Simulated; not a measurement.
{"formula": "Ba4Au3Ge20", "space_group": "Pm-3n", "property": "the elastic constants, and the bulk, shear and Young's moduli, in HSE06+D3", "method": {"name": "small strains in HSE06, starting from the crystal as relaxed in HSE06+D3", "program": "dft", "run_in": "HSE06+D3", "as_run": ["The DFT code strained the relaxed crystal in HSE06+D3. Its stresses are corrected for a coarse k-mesh by runs of r²SCAN+rVV10. r²SCAN has next to no gap there, so that correction is rough. In our tests on six metals, a third fewer k-points along each axis of the coarse mesh moved the bulk modulus by up to 1% and the shear modulus by up to 17%."], "by_quantity": ["elastic constant C₁₁, elastic constant C₁₂, elastic constant C₁₃, elastic constant C₃₃, elastic constant C₄₄, elastic constant C₆₆, isotropic Poisson's ratio, isotropic shear modulus, isotropic Young's modulus: HSE06+D3; perhaps far from converged in the k-mesh"], "in_general": "The crystal is relaxed in HSE06, with D3 dispersion if its ground state is in HSE06+D3 or has layers, chains or molecules, and strained slightly along each independent direction, in its magnetic order. Each cell's atoms are relaxed on a coarse k-mesh, and r²SCAN's change of stress on a fine one corrects for that, except in magnetic, correlated or nearly gapless insulators. The moduli are Hill's means at 0 K. The DFT code relaxes the crystal and each strained cell's atoms, and gives the stresses. Our own scripts combine them and fit the constants.", "caveats": ["A hybrid's shear constants of a metal may be far from converged on this k-mesh, and any instability may be the mesh's. In one test in PBE0, C₁₁ − C₁₂ ran from −29 to +86 GPa over five meshes.", "Those differ slightly, which adds to the error of any difference between the runs, and can by itself fail a check."]}, "caution": "Some of these results are doubtful; see the notes after them.", "structure": {"cell": {"a": 10.68}, "sites": [["Ba", "2a", 0, 0, 0], ["Ba", "6c", 0.25, 0, 0.5], ["Au", "6d", 0.25, 0.5, 0], ["Ge", "16i", 0.1834, 0.1834, 0.1834], ["Ge", "24k", 0, 0.1168, 0.308]], "relaxed_in": "HSE06+D3", "starting_structure": "a calculated one from the Materials Project"}, "values": {"bulk_modulus_in_HSE06+D3_in_GPa": 74, "shear_modulus_in_HSE06+D3_in_GPa": 32, "Young's_modulus_in_HSE06+D3_in_GPa": 83}, "notes_on_the_results": {"notes": ["The DFT code strained the relaxed crystal in HSE06+D3. Its stresses are corrected for a coarse k-mesh by runs of r²SCAN+rVV10. r²SCAN has next to no gap there, so that correction is rough. In our tests on six metals, a third fewer k-points along each axis of the coarse mesh moved the bulk modulus by up to 1% and the shear modulus by up to 17%.", "Elastic constants in GPa (atoms relaxed under strains of about 2%): C₁₁ = 107, C₁₂ = 57.7, C₄₄ = 37.3.", "A polycrystal, by Hill's mean: bulk modulus 74.1 GPa, shear modulus 31.6 GPa, Young's modulus 82.9 GPa, Poisson's ratio 0.31.", "A strain moves atoms by up to 0.08 Å, so a constant may depend on the strain's size.", "Held at HSE06+D3's lattice and not its own, and with its atoms relaxed, r²SCAN+rVV10 gives a bulk modulus of 79.7 GPa and a shear modulus of 33.2 GPa."]}, "run_times": {"this_calculation": ["r²SCAN+rVV10 relaxation in a fixed cell for the elastic constants, 3 runs (54 atoms, 6×6×6 k-mesh): from 6.6 min (3 steps) to 32 min (7 steps) on 16 vCPUs, summing to 71 min.", "HSE06+D3 relaxation in a fixed cell for the elastic constants, 2 runs (54 atoms, 4 k-points, 6 steps): 22 to 27 min each on 32 vCPUs (Intel Xeon).", "r²SCAN+rVV10 single point for the elastic constants, 2 runs (54 atoms, 4 k-points): 27 to 28 s each on 4 vCPUs (AMD EPYC).", "r²SCAN+rVV10 single point for the elastic constants, 2 runs (54 atoms, 6×6×6 k-mesh): 5.0 to 17 min each on 16 vCPUs.", "Together these used 51 vCPU-hours."]}}